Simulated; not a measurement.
{"formula": "BaSnO3", "space_group": "Pm-3m", "property": "Seebeck coefficient against doping and temperature", "of": {"carriers": "holes"}, "method": {"name": "Boltzmann equation at a constant relaxation time, on r²SCAN's bands with spin–orbit coupling", "program": "The DFT code and BoltzTraP2 26.3.1", "known_error": "In our only tests with gaps over 1 eV in r²SCAN, on three oxides and TiCoSb, whose gaps reach 2.2 eV, it fell short of all 14 measured coefficients, typically by a third."}, "notes": ["BoltzTraP2 interpolated the bands from 116 k-points that symmetry leaves distinct, and misses further points near the edges by about 1 meV.", "Each mass is that of one parabolic band with as many holes and the same conductivity or Seebeck coefficient.", "While one sign of carrier conducts, the coefficient depends on how the relaxation time changes with energy, and not on its length. The second set of values has scattering in proportion to the density of states, which in doped crystals missed measurements by more, nearly always falling short, and sometimes had the wrong sign.", "Doping only moves the Fermi level in the static crystal's bands, which is crude at 10²¹ per cm³. Phonon drag and polarons are left out, and whether the crystal can be so doped or so heated isn't calculated.", "The remaining notes are on the crystal's structure and ground state.", "The gap of an oxide of Zn, Cd, In or tetravalent Sn in r²SCAN is often half the real one."], "caution": "Some of these results are doubtful; see the notes after them.", "values": {"net_doping_per_cm3": [1e+18, 1e+19, 1e+20, 1e+21], "seebeck_coefficient_microvolt_per_K": {"300 K": [734, 536, 339, 152], "600 K": [809, 611, 413, 218], "900 K": [853, 656, 457, 261]}, "seebeck_coefficient_with_scattering_by_density_of_states_microvolt_per_K": {"300 K": [671, 473, 282, 125], "600 K": [772, 573, 376, 187], "900 K": [679, 617, 421, 226]}, "conductivity_over_relaxation_time_1e18_per_ohm_m_s": {"300 K": [0.014, 0.14, 1.4, 14], "600 K": [0.013, 0.13, 1.3, 13], "900 K": [0.012, 0.12, 1.2, 12]}, "undoped_seebeck_coefficient_microvolt_per_K": {"900 K": -685}, "undoped_seebeck_coefficient_with_scattering_by_density_of_states_microvolt_per_K": {"900 K": -810}, "undoped_conductivity_over_relaxation_time_1e18_per_ohm_m_s": {"900 K": 0.0009}, "undoped_carriers_of_each_sign_per_cm3": {"900 K": 6400000000000000.0}, "fermi_level_below_the_valence_band_top_eV": {"300 K": [-0.15, -0.09, -0.03, 0.05], "600 K": [-0.36, -0.24, -0.12, 0.01], "900 K": [-0.59, -0.41, -0.23, -0.04]}, "conductivity_mass_in_electron_masses": {"300 K": [2.0, 2.0, 2.0, 2.0], "600 K": [2.2, 2.2, 2.2, 2.2], "900 K": [2.3, 2.3, 2.4, 2.4]}, "seebeck_mass_in_electron_masses": {"300 K": [6.5, 6.5, 6.5, 6.2], "600 K": [5.8, 5.8, 5.8, 5.6], "900 K": [5.4, 5.4, 5.4, 5.4]}, "highest_power_factor_over_relaxation_time_1e10_W_per_m_K2_s": {"300 K": 32, "600 K": 60, "900 K": 80}, "doping_at_that_power_factor_per_cm3": {"300 K": 9e+20, "600 K": 1e+21, "900 K": 1e+21}, "seebeck_coefficient_at_that_power_factor_microvolt_per_K": {"300 K": 158, "600 K": 218, "900 K": 261}, "gap_of_these_bands_eV": 1.57}, "structure": {"cell": {"a": 4.131}, "sites": [["Ba", "1a", 0, 0, 0], ["Sn", "1b", 0.5, 0.5, 0.5], ["O", "3c", 0, 0.5, 0.5]], "relaxed_in": "r²SCAN", "starting_structure": "a calculated one from the Open Quantum Materials Database"}, "ground_state": {"method": "r²SCAN", "program": "dft", "energy_above_hull_meV_per_atom": 0, "magnetic_order": "none"}, "notes_on_the_results": {"notes": ["The bands have a gap of 1.57 eV, against a gap of 1.56 eV without spin–orbit coupling.", "Within 0.3 eV of their top, the valence bands have maxima at R (one valley, shared by 2 bands) and at R (one valley, 0.02 eV lower). Valleys with a barrier of under 15 meV between them count as one.", "At 900 K and light doping, the undoped crystal's own electrons and holes shrink the second set's values, which then hang on the gap.", "The undoped values hang on the gap, and the coefficient above all on the assumption that electrons and holes have the same relaxation time. At 900 K they hold only for a perfect crystal, since a real one's defects can outnumber so few carriers. At 900 K the coefficient can be tens of μV/K off, since the sums count no state over 18 kT from the Fermi level. At 300 and 600 K the gap is too wide for the sums to give them.", "The highest power factor is sought among the dopings of 10¹⁷ to 10²¹ per cm³ that give the coefficient the carriers' own sign, and leave the Fermi level within 0.5 eV of the gap. At 600 and 900 K it is still rising at one of those limits.", "The remaining notes are on the crystal's structure and ground state.", "The crystal's relaxation began in space group Pnma with 20 atoms in the primitive cell, and ended within 0.03 Å of the higher symmetry of space group Pm-3m."]}, "run_times": {"this_property": ["r²SCAN+SOC single point with band energies, 2 runs (5 atoms, 128 k-points): 7 s (bands at 8 k-points) and 13 s (bands at 35 k-points) on 4 vCPUs (AMD EPYC).", "r²SCAN+SOC single point with band energies (5 atoms, 128 k-points, bands at 113 k-points): 10 s on 16 vCPUs (AMD EPYC).", "BoltzTraP2, band interpolation and Boltzmann transport (5 atoms, 7 bands, 116 irreducible k-points): 6 s on 4 vCPUs (AMD EPYC).", "BoltzTraP2, band interpolation and search for valleys (5 atoms, 7 bands, 116 irreducible k-points): 3 s on 4 vCPUs (AMD EPYC).", "Together these used 4.6 vCPU-minutes."]}}